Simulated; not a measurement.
{"formula": "CaRh2Sn2", "space_group": "P4/nmm", "property": "electric field gradients and quadrupole couplings", "method": {"name": "r²SCAN", "program": "dft", "known_error": "In our tests on 74 crystals, 83 quadrupole couplings of various elements lay typically 10% from the measured ones, and within 25% four times in five, though small ones can be far off."}, "notes": ["The gradients are for atoms at rest. Vzz is the tensor's principal value of largest size. A coupling is the size of eQVzz/h, for the isotope's tabulated quadrupole moment Q (Stone, IAEA, INDC(NDS)-0833, 2021). A site's number counts its element's sites in the structure's order.", "Spin–orbit coupling is left out, which can move the gradients at and beside Sn. In our tests it moved some heavy elements' by next to nothing, and Bi's in Bi₂Se₃ by over half."], "values": {"sites": {"Ca": {"Vzz_1e21_V_per_m2": 0.69, "asymmetry": 0.0, "Vzz_axis": "along c", "isotope": "43Ca", "quadrupole_coupling_size_MHz": 0.677, "highest_NQR_line_MHz": 0.145}, "Rh1": {"Vzz_1e21_V_per_m2": 1.98, "asymmetry": 0.0}, "Rh2": {"Vzz_1e21_V_per_m2": -1.92, "asymmetry": 0.0}, "Sn1": {"Vzz_1e21_V_per_m2": -8.04, "asymmetry": 0.0}, "Sn2": {"Vzz_1e21_V_per_m2": -7.4, "asymmetry": 0.0}}}, "structure": {"origin_choice": 2, "cell": {"a": 4.451, "c": 10.752}, "sites": [["Ca", "2c", 0.25, 0.25, 0.2426], ["Rh", "2a", 0.75, 0.25, 0], ["Rh", "2c", 0.25, 0.25, 0.6324], ["Sn", "2b", 0.75, 0.25, 0.5], ["Sn", "2c", 0.25, 0.25, 0.8729]], "relaxed_in": "r²SCAN", "starting_structure": "a calculated one from the Alexandria database"}, "ground_state": {"method": "r²SCAN", "program": "dft", "energy_above_hull_meV_per_atom": 0, "magnetic_order": "none"}, "notes_on_the_results": {"notes": ["At Rh1, Rh2, Sn1 and Sn2, a coarser mesh of k-points may change the gradient by up to a quarter, or by 0.04 × 10²¹ V/m² where it is small."]}, "run_times": {"this_property": ["r²SCAN single point with electric field gradients (10 atoms, 1,960 k-points): 16 s on 16 vCPUs (AMD EPYC).", "r²SCAN single point with electric field gradients (10 atoms, 864 k-points): 26 s on 4 vCPUs (AMD EPYC).", "Together these used 6.0 vCPU-minutes."]}}